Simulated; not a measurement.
{"formula": "Bi4MgS7", "space_group": "Cm", "property": "Bader charges", "method": {"name": "r²SCAN+rVV10, with Bader's analysis of the density", "program": "our DFT code", "known_error": "In our tests on over 100 crystals, our DFT code's and VASP's mean charges of an element differed by 0.01 e in the median, and by about 0.3 e at most, in perchlorates, where our DFT code's match a calculation with all the electrons."}, "notes": ["Sites are numbered by element in the order of the structure's list, and are given only where an element's atoms differ by 0.05 e or more.", "A Bader charge is not an oxidation state: in a salt it's usually smaller, and in an alloy it also counts how the atoms share the space.", "Our own script averages the atoms' charges, and gives any maximum of the density on a bond between two like atoms of a non-metal or metalloid to those atoms.", "The values leave out spin–orbit coupling.", "The remaining notes are on the crystal's structure and ground state.", "Without spin–orbit coupling, the gap in r²SCAN+rVV10 of a compound of Pb, Bi or Po can be far wider than the real one, as it is in PbTe and Bi₂Te₃.", "With spin–orbit coupling a gap in r²SCAN+rVV10 is usually too narrow, so it needn't be nearer the real one than the gap without."], "values": {"mean_charges_e": {"Bi": 1.37, "Mg": 1.7, "S": -1.03}, "charges_of_unlike_sites_e": {"S1": -1.02, "S2": -1.16, "S3": -0.88, "S4": -1.14, "S5": -0.98, "S6": -1.08, "S7": -0.93}, "mean_basin_volumes_Å3": {"Bi": 22.4, "Mg": 5.9, "S": 28.5}}, "structure": {"cell": {"a": 12.886, "b": 3.947, "c": 12.023, "beta": 105.45}, "sites": [["Bi", "2a", 0, 0, 0], ["Bi", "2a", 0.1488, 0, 0.4322], ["Bi", "2a", 0.3107, 0, 0.1561], ["Bi", "2a", 0.6603, 0, 0.7467], ["Mg", "2a", 0.8982, 0, 0.5737], ["S", "2a", 0.0268, 0, 0.7719], ["S", "2a", 0.2847, 0, 0.6383], ["S", "2a", 0.3425, 0, 0.9466], ["S", "2a", 0.528, 0, 0.5348], ["S", "2a", 0.6608, 0, 0.0412], ["S", "2a", 0.7701, 0, 0.3745], ["S", "2a", 0.9664, 0, 0.2128]], "relaxed_in": "r²SCAN+rVV10", "starting_structure": "a calculated one from the Alexandria database"}, "ground_state": {"method": "r²SCAN+rVV10", "program": "our DFT code", "energy_above_hull_meV_per_atom": 18, "magnetic_order": "none"}, "run_times": {"this_property": ["Our DFT code, r²SCAN+rVV10 single point with Bader charges (12 atoms, 120 k-points): 15 s on 16 vCPUs (AMD EPYC)."]}}